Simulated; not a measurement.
{"material": "amorphous SiO₂/largely crystalline HfO₂ with an oxide layer of 50% Al and 50% Ti, at 3.6×10¹⁴ cations/cm²", "family": "thinner and thicker dipole layers between amorphous silica and largely crystalline hafnia", "design": {"dopant": "Al", "codopant": "Ti", "share": 50, "cations": 4}, "added_cations_1e14_per_cm2": {"Al": 1.81, "Ti": 1.81}, "method": "Learned potentials made this structure. NEP89 quenched the two films, and PET-MAD relaxed them, and then, with every mass set to 25 u, melted the middle of the stack at 5000 K, held it at 3200 K for 4.5 ps, cooled it to 1400 K in 9 ps and then to 100 K, and relaxed it. r²SCAN at 500 eV (PAW, Γ point, dipole correction) then relaxed it for up to 12 steps, towards 0.12 eV/Å. Atoms tagged 0 stayed where the potentials put them, and those tagged 2 moved as one body. The undoped stacks' and crystalline oxides' values were calculated beforehand in the DFT code, with the same PAW files. A threshold shift is the vacuum step of a blank, which is the same stack with a layer of HfO₂, less this stack's. The blank's layer has as many cations as this one. What HSE06 adds to the blank is taken from a blank with eight. No cell was tested for whether bonds still join the silica to the hafnia.", "check_against_measurements": "At this dose the method failed its check. With La, Al and Y, mean shifts from the blank were 0.165 V off, where predicting no shift gives 0.166, though the three came out in the measured order. From the stack with no layer, which wasn't the check's zero, they were 0.05 V off. The measured values were interpolated or scaled from other doses, and the other elements and quantities are unchecked at this one. Measured with Al alone, in other stacks: +40 mV for each 10¹⁴/cm² (Suarez-Segovia et al., IEEE Electron Device Letters), and +0.12 V for 0.56 nm of its oxide (Zheng et al., IEEE Transactions on Electron Devices, 2022). Measured with Ti alone, in other stacks: about +0.25 V for 1 nm of its oxide (Maeng et al., Applied Physics Letters 96, 082905, 2010).", "limits": "There is no silicon channel, gate metal or fixed charge, and the layer was put at the interface by hand. The potentials have no explicit long-range electrostatics. PET-MAD's energies favour large dipoles more than r²SCAN's do, so it probably exaggerates differences between layers. The slab's free faces can set its gap. The melt's height is fixed by an assumed volume for each oxide, which the added thickness mostly repeats.", "note": "This is one small glass. Its step scatters from glass to glass by 0.6 to 1.2 V, depending on the layer, so only the mean of many is a prediction. A state's shares are as the DFT code divides it among the atoms, and another division would give other shares.", "zero_of_the_shifts": "The blank only adds HfO₂ to HfO₂, which should shift nothing, yet its vacuum step lies 0.21 ± 0.05 V from that of the stack with no layer, for an unknown cause. So the zero of these shifts is unsure by about that much, and those from the blank were mostly more negative than the measured ones.", "threshold_shift_of_all_cells_V": {"mean": 0.027, "standard_error": 0.071, "cells": 127, "mean_from_the_stack_with_no_layer": 0.244}, "r2SCAN": {"vacuum_step_hafnia_less_silica_eV": -1.763, "slab_gap_eV": 3.418, "highest_filled_state_shares": {"Si": 0.04, "O": 0.96, "Hf": 0.0, "Ti": 0.0, "Al": 0.0}, "lowest_empty_state_shares": {"Si": 0.02, "O": 0.24, "Hf": 0.07, "Ti": 0.68, "Al": 0.0}, "threshold_shift_V": 0.107, "largest_force_left_eV_per_angstrom": 0.11, "dopants": {"Al": {"effective_coordination_number": 4.26, "oxygen_bond_angstrom": 1.789, "share_of_its_oxygens_on_Si": 0.33, "share_of_its_oxygens_on_Hf": 0.78}, "Ti": {"effective_coordination_number": 4.1, "oxygen_bond_angstrom": 1.845, "share_of_its_oxygens_on_Si": 0.5, "share_of_its_oxygens_on_Hf": 0.25}}, "Si_O_Si_bridges": 42, "oxygens_on_one_Si": 11, "O_O_bonds": 0}, "structure_from_the_learned_potentials": {"cell_angstrom": [10.5, 10.5, 28.0], "elements": "Si O O Si O O Si O O O O O O O O O O O Si Si O Si O O O O Si Si O O Si O O Si Si O Si O Si Si O O O O Si Si O O O O O O O Si Si O O O Si Si Si O O Si O O O Si O O O Si O O O O Hf O O O O Hf O O O O Hf O O O O O O Hf O Hf O O Hf O O O O Hf Hf Hf Hf Hf O Hf Hf Hf Hf O Hf Hf Hf O Hf O O O O Hf O Hf O O O O O O O O O O Hf O O Hf O Hf O O O Ti Al O O O Ti Al O O O", "tags": "00100110100011011001000010011011101100100111100001101101110010010111010111121121111211222212122221221222112121112122112211122111221212221122211211111111111", "positions_angstrom": [[9.808, 4.388, 6.24], [6.827, 3.411, 8.034], [10.305, 9.962, 14.342], [0.954, 9.727, 6.687], [6.502, 7.398, 5.691], [8.716, 7.531, 10.02], [3.002, 4.506, 9.428], [2.878, 5.903, 8.596], [8.64, 9.661, 12.185], [0.759, 0.532, 5.701], [5.803, 4.938, 6.243], [9.678, 7.114, 7.695], [9.828, 6.867, 12.422], [4.354, 1.673, 11.611], [9.866, 4.404, 7.854], [3.428, 8.24, 9.857], [9.429, 1.569, 12.095], [4.779, 7.23, 7.528], [6.358, 0.833, 6.675], [8.466, 0.507, 11.3], [8.28, 4.0, 5.845], [10.03, 7.358, 6.132], [0.396, 3.266, 5.747], [7.738, 0.859, 7.574], [5.231, 5.798, 9.548], [0.888, 8.255, 6.006], [6.811, 3.658, 6.437], [0.978, 0.282, 15.104], [2.714, 9.94, 11.601], [4.859, 0.7, 7.391], [0.105, 4.316, 9.274], [2.728, 7.277, 12.273], [6.175, 3.472, 10.56], [3.263, 0.778, 7.826], [5.747, 4.227, 9.185], [2.966, 4.687, 11.056], [3.914, 7.117, 8.871], [10.159, 9.804, 7.709], [5.911, 2.229, 11.564], [6.037, 6.415, 6.886], [4.265, 3.652, 8.852], [0.361, 3.638, 12.647], [6.916, 0.989, 11.256], [1.614, 3.794, 9.034], [10.093, 7.08, 10.841], [0.844, 1.93, 6.552], [7.196, 6.24, 8.045], [6.655, 10.052, 5.694], [10.175, 5.834, 5.565], [1.58, 1.756, 11.278], [0.064, 5.705, 10.112], [2.39, 1.992, 7.115], [2.333, 9.978, 15.334], [2.978, 0.952, 11.014], [7.415, 8.677, 6.088], [0.828, 8.17, 10.689], [9.964, 3.169, 10.22], [3.209, 0.854, 9.424], [9.21, 0.554, 8.221], [8.287, 7.394, 8.463], [0.151, 2.504, 11.525], [6.299, 2.237, 5.83], [8.869, 8.301, 5.444], [2.378, 8.404, 11.171], [10.222, 1.77, 7.752], [7.657, 5.736, 13.294], [6.475, 2.907, 12.969], [8.917, 6.601, 13.781], [7.6, 8.695, 7.731], [9.032, 0.338, 9.804], [2.43, 9.941, 7.355], [8.786, 9.655, 13.822], [6.248, 2.753, 18.696], [7.967, 5.217, 17.04], [6.491, 7.963, 18.364], [6.273, 9.062, 22.545], [6.131, 4.122, 17.122], [2.846, 7.962, 18.621], [2.775, 9.064, 22.547], [6.201, 5.474, 18.892], [9.419, 8.023, 18.234], [7.756, 2.37, 14.684], [7.32, 2.228, 16.578], [4.52, 6.659, 20.542], [2.296, 4.589, 14.196], [4.6, 8.324, 16.82], [4.518, 2.661, 22.119], [9.772, 6.623, 22.503], [1.022, 9.384, 20.733], [2.772, 3.81, 22.556], [9.502, 3.249, 15.058], [6.269, 1.368, 22.489], [2.575, 2.846, 18.602], [2.772, 10.499, 21.013], [1.014, 1.413, 20.534], [6.274, 10.499, 21.016], [4.518, 1.408, 20.533], [0.355, 0.651, 16.62], [9.773, 0.003, 21.019], [9.773, 9.066, 22.551], [9.858, 5.56, 18.825], [4.523, 9.382, 20.727], [8.022, 1.412, 20.537], [4.524, 7.915, 22.123], [0.829, 1.831, 18.287], [7.988, 1.541, 18.37], [1.019, 2.661, 22.123], [2.786, 4.387, 17.225], [6.267, 3.81, 22.546], [0.946, 7.108, 18.442], [8.027, 6.604, 18.505], [9.916, 4.679, 16.668], [8.025, 7.915, 22.124], [8.166, 10.218, 17.108], [6.27, 5.25, 21.022], [2.77, 5.25, 21.029], [4.571, 6.876, 18.373], [1.16, 5.817, 16.945], [1.022, 7.917, 22.128], [9.77, 1.37, 22.494], [4.533, 5.536, 16.878], [2.687, 0.317, 18.732], [4.628, 0.336, 16.961], [9.772, 5.253, 21.03], [8.025, 6.661, 20.541], [2.94, 9.474, 17.167], [0.948, 8.821, 17.316], [6.268, 0.21, 18.895], [8.023, 4.135, 20.736], [8.026, 9.384, 20.731], [2.862, 5.482, 18.909], [2.772, 6.622, 22.5], [9.843, 0.334, 18.917], [2.768, 1.368, 22.484], [1.021, 4.136, 20.741], [6.275, 6.619, 22.494], [6.225, 9.594, 17.245], [1.118, 3.335, 16.513], [4.517, 4.132, 20.731], [8.02, 2.664, 22.123], [9.769, 3.812, 22.556], [4.408, 1.722, 18.418], [9.586, 2.86, 18.154], [1.018, 6.664, 20.546], [4.362, 3.062, 16.89], [3.093, 5.487, 12.693], [9.856, 9.647, 17.538], [4.786, 5.383, 13.068], [9.743, 5.889, 15.002], [6.506, 4.032, 15.114], [0.899, 3.383, 14.361], [6.302, 4.71, 13.515], [8.438, 8.13, 14.299], [7.825, 0.37, 14.358], [1.335, 1.651, 14.294]]}, "structure_after_r2SCAN": {"cell_angstrom": [10.5, 10.5, 28.0], "elements": "Si O O Si O O Si O O O O O O O O O O O Si Si O Si O O O O Si Si O O Si O O Si Si O Si O Si Si O O O O Si Si O O O O O O O Si Si O O O Si Si Si O O Si O O O Si O O O Si O O O O Hf O O O O Hf O O O O Hf O O O O O O Hf O Hf O O Hf O O O O Hf Hf Hf Hf Hf O Hf Hf Hf Hf O Hf Hf Hf O Hf O O O O Hf O Hf O O O O O O O O O O Hf O O Hf O Hf O O O Ti Al O O O Ti Al O O O", "tags": "00100110100011011001000010011011101100100111100001101101110010010111010111121121111211222212122221221222112121112122112211122111221212221122211211111111111", "positions_angstrom": [[9.808, 4.388, 6.24], [6.827, 3.411, 8.034], [10.249, 9.984, 14.191], [0.954, 9.727, 6.687], [6.502, 7.398, 5.691], [8.728, 7.536, 10.009], [2.995, 4.5, 9.418], [2.878, 5.903, 8.596], [8.587, 9.671, 12.097], [0.759, 0.532, 5.701], [5.803, 4.938, 6.243], [9.678, 7.114, 7.695], [9.883, 6.926, 12.36], [4.311, 1.687, 11.586], [9.866, 4.404, 7.854], [3.455, 8.244, 9.86], [9.362, 1.619, 12.083], [4.779, 7.23, 7.528], [6.358, 0.833, 6.675], [8.426, 0.537, 11.259], [8.28, 4.0, 5.845], [10.03, 7.358, 6.132], [0.396, 3.266, 5.747], [7.738, 0.859, 7.574], [5.234, 5.808, 9.533], [0.888, 8.255, 6.006], [6.811, 3.658, 6.437], [0.95, 0.304, 14.899], [2.692, 9.945, 11.594], [4.859, 0.7, 7.391], [0.108, 4.31, 9.26], [2.705, 7.278, 12.25], [6.169, 3.487, 10.535], [3.263, 0.778, 7.826], [5.743, 4.239, 9.163], [2.964, 4.676, 11.044], [3.914, 7.117, 8.871], [10.159, 9.804, 7.709], [5.867, 2.228, 11.501], [6.037, 6.415, 6.886], [4.265, 3.652, 8.852], [0.378, 3.707, 12.544], [6.871, 0.992, 11.176], [1.614, 3.781, 9.024], [10.127, 7.096, 10.777], [0.844, 1.93, 6.552], [7.196, 6.24, 8.045], [6.655, 10.052, 5.694], [10.175, 5.834, 5.565], [1.529, 1.738, 11.24], [0.085, 5.702, 10.086], [2.39, 1.992, 7.115], [2.304, 9.986, 15.079], [2.937, 0.951, 10.998], [7.415, 8.677, 6.088], [0.856, 8.18, 10.603], [9.938, 3.16, 10.178], [3.196, 0.853, 9.418], [9.21, 0.554, 8.221], [8.287, 7.394, 8.463], [0.116, 2.516, 11.491], [6.299, 2.237, 5.83], [8.869, 8.301, 5.444], [2.382, 8.409, 11.144], [10.222, 1.77, 7.752], [7.66, 5.775, 13.081], [6.433, 2.906, 12.891], [8.901, 6.629, 13.64], [7.6, 8.695, 7.731], [9.047, 0.362, 9.797], [2.43, 9.941, 7.355], [8.721, 9.656, 13.724], [6.234, 2.882, 18.494], [7.947, 5.313, 16.855], [6.481, 8.089, 18.082], [6.234, 9.205, 22.309], [6.115, 4.23, 16.923], [2.83, 8.078, 18.382], [2.735, 9.208, 22.311], [6.17, 5.614, 18.667], [9.42, 8.128, 18.049], [7.749, 2.388, 14.527], [7.238, 2.237, 16.385], [4.48, 6.802, 20.307], [2.313, 4.604, 14.187], [4.579, 8.441, 16.588], [4.478, 2.804, 21.883], [9.732, 6.766, 22.268], [0.982, 9.527, 20.498], [2.732, 3.953, 22.32], [9.486, 3.259, 14.914], [6.23, 1.511, 22.254], [2.576, 2.967, 18.369], [2.732, 10.642, 20.777], [0.974, 1.556, 20.298], [6.234, 10.642, 20.781], [4.478, 1.552, 20.297], [0.358, 0.72, 16.407], [9.733, 0.146, 20.784], [9.734, 9.21, 22.316], [9.826, 5.67, 18.608], [4.483, 9.525, 20.492], [7.982, 1.555, 20.302], [4.484, 8.058, 21.887], [0.842, 1.93, 18.063], [7.974, 1.629, 18.16], [0.98, 2.804, 21.888], [2.779, 4.499, 16.97], [6.227, 3.953, 22.31], [0.933, 7.204, 18.213], [7.998, 6.737, 18.278], [9.884, 4.747, 16.519], [7.985, 8.058, 21.888], [8.164, 10.289, 16.927], [6.23, 5.393, 20.787], [2.731, 5.394, 20.793], [4.556, 6.997, 18.121], [1.127, 5.896, 16.734], [0.983, 8.06, 21.893], [9.73, 1.514, 22.258], [4.528, 5.652, 16.634], [2.64, 0.444, 18.491], [4.577, 0.446, 16.717], [9.732, 5.396, 20.794], [7.985, 6.804, 20.306], [2.917, 9.578, 16.937], [0.927, 8.903, 17.093], [6.21, 0.326, 18.645], [7.983, 4.278, 20.501], [7.986, 9.527, 20.495], [2.85, 5.602, 18.66], [2.732, 6.765, 22.264], [9.835, 0.441, 18.691], [2.728, 1.511, 22.249], [0.981, 4.28, 20.506], [6.235, 6.762, 22.258], [6.2, 9.725, 16.973], [1.094, 3.391, 16.345], [4.478, 4.275, 20.496], [7.98, 2.807, 21.888], [9.73, 3.955, 22.32], [4.399, 1.832, 18.181], [9.555, 2.946, 17.934], [0.978, 6.807, 20.31], [4.36, 3.169, 16.659], [3.079, 5.493, 12.67], [9.854, 9.742, 17.329], [4.776, 5.401, 13.015], [9.712, 5.901, 14.845], [6.581, 4.113, 14.952], [0.887, 3.402, 14.26], [6.323, 4.738, 13.354], [8.391, 8.131, 14.199], [7.747, 0.36, 14.258], [1.31, 1.672, 14.092]]}, "run_times": ["melt and quench of 2 cells with the learned potential PET-MAD, 64 runs (155 atoms): 1,878 to 4,129 s each on 4 vCPUs (AMD EPYC, Intel Xeon).", "r²SCAN relaxation, 128 runs (155 atoms): 105 to 705 s each on 16 vCPUs (AMD EPYC, Intel Xeon).", "HSE06 single point, 4 runs (155 atoms): 358 to 824 s each on 16 vCPUs (AMD EPYC, Intel Xeon)."]}